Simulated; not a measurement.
{"formula": "LaNiSi", "space_group": "P6_3/mmc", "property": "plasma frequency and Fermi velocity", "method": {"name": "r²SCAN", "program": "The DFT code and BoltzTraP2 26.3.1", "known_error": "In our tests on 28 metals, its plasma frequencies missed the measured ones by 13% in the median and were mostly too high, most of all in the magnets Fe and FeSn, at 1.7 and 2.6 times the measured."}, "notes": ["BoltzTraP2 interpolated the bands from 150 irreducible k-points. The sums over the Fermi surface are at 300 K, without spin–orbit coupling. The plasma frequency is Drude's, unscreened. All electrons are taken to have one mean free path λ, which isn't calculated. Correlations that make electrons heavier are left out."], "caution": "The crystal's structure or ground state is in some doubt; see the notes after the results.", "structure": {"cell": {"a": 4.033, "c": 8.767}, "sites": [["La", "2a", 0, 0, 0], ["Ni", "2c", "1/3", "2/3", 0.25], ["Si", "2d", "1/3", "2/3", 0.75]], "relaxed_in": "r²SCAN", "starting_structure": "a calculated one from the Alexandria database"}, "values": {"plasma_frequency_eV": 4.33, "rms_fermi_velocity_1e5_m_per_s": 3.98, "resistivity_times_mean_free_path_1e-16_ohm_m2": 12.5, "lowest_plasma_frequency_eV": 2.47, "highest_plasma_frequency_eV": 5.0, "resistivity_times_mean_free_path_along_best_axis_1e-16_ohm_m2": 9.91, "resistivity_times_mean_free_path_along_worst_axis_1e-16_ohm_m2": 26.8}, "ground_state": {"method": "r²SCAN", "program": "dft", "energy_above_hull_meV_per_atom": 33, "magnetic_order": "none"}, "notes_on_the_results": {"notes": ["The plasma frequency is 5.00 eV in the ab plane and 2.47 along c, with a root mean square of 4.33. On their own k-mesh, these sums have 0.93 states per eV and atom at the Fermi level.", "The resistivity times λ is 9.91 × 10⁻¹⁶ Ω m² in the ab plane and 26.8 along c, with a harmonic mean of 12.5.", "The remaining notes are on the crystal's structure and ground state.", "The crystal lies 33 meV per atom above another structure of this formula, one from Alexandria in space group P2_13.", "Another structure of this formula, one from the Materials Project in space group I4_1md, lies 7 meV per atom below the crystal."]}, "run_times": {"this_property": ["r²SCAN single point with band energies, 2 runs (6 atoms, 500 k-points): 10 s (bands at 76 k-points) and 11 s (bands at 150 k-points) on 4 vCPUs (Intel Xeon).", "r²SCAN single point with band energies (6 atoms, 500 k-points, bands at 320 k-points): 7 s on 16 vCPUs (AMD EPYC).", "BoltzTraP2, band interpolation and Boltzmann transport, 2 runs (6 atoms, 7 bands): 6 s (76 irreducible k-points) and 6 s (150 irreducible k-points) on 4 vCPUs (AMD EPYC).", "Together these used 4.1 vCPU-minutes."]}}